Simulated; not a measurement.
{"formula": "Ba4AgBi3O12", "space_group": "Im-3m", "property": "lattice thermal conductivity", "of": {"temperature_K": 300}, "method": {"name": "harmonic phonons by finite displacements in r²SCAN", "program": "Our DFT code for the forces and phonopy 4.13 for the interpolation, with our own scripts for the force constants and sums", "known_error": "In our tests of r²SCAN, 11 of 136 crystals with a measured structure had an imaginary mode, and in 7 crystals whose lowest mode was at 20i to 73i cm⁻¹, VASP's lay within 9 cm⁻¹ of it."}, "notes": ["The electrons are smeared by 0.15 eV, which weakens any anomaly that comes from the Fermi surface.", "In a metal an imaginary mode can depend on the functional: in our test on a compound without moments, one of about 70i cm⁻¹ in r²SCAN was a real 75 in PBEsol.", "The k-points can move a metal's low modes far: in our tests a denser mesh raised one by half in one metal, and made a large imaginary one real in another.", "The vibrations are calculated without spin–orbit coupling, which can shift them with such heavy atoms.", "The remaining notes are on the crystal's structure and ground state.", "r²SCAN puts Cu's and Ag's filled d levels too high, so such a compound's gap is typically 0.8 to 1.5 eV too narrow, and can close."], "caution": "Some of these results are doubtful; see the notes after them.", "values": {"conductivity_W_per_m_K": null}, "structure": {"cell": {"a": 8.587}, "sites": [["Ag", "2a", 0, 0, 0], ["Ba", "8c", 0.25, 0.25, 0.25], ["Bi", "6b", 0, 0.5, 0.5], ["O", "12d", 0.25, 0, 0.5], ["O", "12e", 0.2608, 0, 0]], "relaxed_in": "r²SCAN", "starting_structure": "a calculated one from the Alexandria database"}, "ground_state": {"method": "r²SCAN", "program": "our DFT code", "energy_above_hull_meV_per_atom": 0, "magnetic_order": "none"}, "notes_on_the_results": {"notes": ["No conductivity was calculated, since the Boltzmann equation needs every phonon to be real.", "The imaginary modes weren't calculated again with more k-points, although too few can make one where the bands are steep.", "There are imaginary modes at 3 of the 3 wavevectors that were calculated. The lowest calculated mode is 104i cm⁻¹ at H. It has 100% of its kinetic energy on O. O moves furthest. So the crystal, as calculated, would distort at 0 K, unless zero-point motion prevents it. Heat can make such a structure stable, which harmonic phonons can't show."]}, "run_times": {"this_property": ["Our DFT code, r²SCAN single point (20 atoms, 6×6×6 k-mesh): 25 s on 4 vCPUs (AMD EPYC).", "Our DFT code, r²SCAN single point, 19 runs: from 33 s (20 atoms, 6×6×6 k-mesh) to 3.1 min (40 atoms, 108 k-points) on 16 vCPUs, summing to 27 min.", "phonopy, phonon spectrum and thermal properties from given force constants (20 atoms): 2 s on 4 vCPUs (AMD EPYC).", "phonopy, phonon density of states from given force constants (20 atoms): 2 s on 4 vCPUs (AMD EPYC).", "Together these used 7.3 vCPU-hours."]}}